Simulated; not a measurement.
{"formula": "Y3Al3Cr2O12", "space_group": "Ia-3d", "property": "electric field gradients and quadrupole couplings", "method": {"name": "r²SCAN+U (U = 1 eV on Cr)", "program": "dft", "known_error": "In our tests on 74 crystals, none a known magnet or with a U, 83 quadrupole couplings lay typically 10% from the measured ones, but small ones can be far off, and in four salts with nearly degenerate d orbitals Fe's Mössbauer splittings were mostly 1.6 to 3 times too large."}, "notes": ["The gradients are for atoms at rest. Vzz is the tensor's principal value of largest size. A coupling is the size of eQVzz/h, for the isotope's tabulated quadrupole moment Q (Stone, IAEA, INDC(NDS)-0833, 2021).", "The gradients are those of the magnetic state, whose order, uneven filling of the orbitals or slight distortion can give a site a gradient or an asymmetry that the structure's symmetry forbids. Where it makes a site's atoms differ, the largest is given. An NQR line leaves out the hyperfine field of that order, which would split it.", "The remaining notes are on the crystal's structure and ground state.", "In our tests on oxides, the gap in r²SCAN with a U missed measured ones by 0.5 eV on average, and was about as often too wide as too narrow.", "r²SCAN+U can choose the wrong magnetic order, or give one to a crystal that really has none."], "caution": "The crystal's structure or ground state is in some doubt; see the notes after the results.", "structure": {"cell": {"a": 12.14}, "sites": [["Y", "24c", 0.125, 0, 0.25], ["Al", "24d", 0.375, 0, 0.25], ["Cr", "16a", 0, 0, 0], ["O", "96h", 0.031, 0.0539, 0.6527]], "relaxed_in": "r²SCAN+U (U = 1 eV on Cr)", "starting_structure": "a calculated one from the Materials Project"}, "values": {"sites": {"Y": {"Vzz_1e21_V_per_m2": -6.53, "asymmetry": 0.37}, "Al": {"Vzz_1e21_V_per_m2": -1.55, "asymmetry": 0.0, "Vzz_axis": "along ⟨100⟩", "isotope": "27Al", "quadrupole_coupling_size_MHz": 5.48, "highest_NQR_line_MHz": 1.64}, "Cr": {"Vzz_1e21_V_per_m2": -0.45, "asymmetry": 0.0, "isotope": "53Cr", "quadrupole_coupling_size_MHz": 1.65, "highest_NQR_line_MHz": 0.823}, "O": {"Vzz_1e21_V_per_m2": 3.3, "asymmetry": 0.78, "isotope": "17O", "quadrupole_coupling_size_MHz": 2.05, "highest_NQR_line_MHz": 0.561}}}, "ground_state": {"method": "r²SCAN+U", "program": "dft", "energy_above_hull_meV_per_atom": 0, "magnetic_order": "ferromagnetic", "kind_of_order_is_decided_in_this_method": false}, "notes_on_the_results": {"notes": ["Among the atoms of Al, Vzz lies along 3 different directions.", "By Löwdin's projections, Al's p orbital along the axis of Vzz holds 0.45 electrons, and the two across it 0.41 each on average. These counts move charge from anions to cations, so they compare only between sites with like neighbours, and to about 0.03 electron. In our tests an imbalance of under 0.2 electron followed the gradient poorly.", "The remaining notes are on the crystal's structure and ground state.", "The magnetic order is undecided, since the lowest states are too close to rank with confidence.", "The gap depends on the order: in r²SCAN+U and on the same k-points, another state, with opposed spins and no net moment, has a gap that is 0.30 eV wider."]}, "run_times": {"this_property": ["r²SCAN+U single point with electric field gradients (80 atoms, 4×4×4 k-mesh, spin-polarised): 83 s on 16 vCPUs (Intel Xeon).", "r²SCAN+U single point (80 atoms, 4×4×4 k-mesh, spin-polarised): 90 s on 16 vCPUs (Intel Xeon).", "Together these used 46 vCPU-minutes."]}}